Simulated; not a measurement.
{"formula": "LaHfF7", "space_group": "P2_1", "property": "second-order optical susceptibility", "method": {"name": "r²SCAN perturbation theory to third order, for the electrons at low frequency with the ions held", "program": "The DFT code, with our own scripts for the figures over directions", "known_error": "In our tests on 17 crystals with gaps over 1.5 eV in r²SCAN, a main entry was typically 15% from the one measured with infrared light and at worst 3 times it, in NaNO₂, and small entries were far rougher."}, "notes": ["The response has local fields but no excitons, and keeps r²SCAN's own gap, which is about 7.4 eV on its k-mesh, though a mesh can miss the band edges.", "d is half of χ⁽²⁾, in Voigt's notation with x along a, y along b and z normal to both. Symmetry, and Kleinman's at low frequency, gives the entries that aren't listed, and all change sign in the inverted crystal.", "A powder's d is Kurtz and Perry's root mean square over orientations, which ignores phase matching. The largest d is a size, without its sign.", "Miller's ratio is the powder's d over the cube of the mean linear susceptibility.", "The values leave out spin–orbit coupling.", "The remaining notes are on the crystal's structure and ground state.", "The gap of a halide in r²SCAN is typically 25 to 35% too narrow, by our tests."], "structure": {"cell": {"a": 6.344, "b": 5.887, "c": 8.525, "beta": 102.42}, "sites": [["La", "2a", 0.159, 0, 0.1879], ["Hf", "2a", 0.3097, 0.0101, 0.7233], ["F", "2a", 0.0704, 0.7851, 0.7126], ["F", "2a", 0.063, 0.6757, 0.0294], ["F", "2a", 0.1035, 0.2719, 0.7071], ["F", "2a", 0.2638, 0.0006, 0.4841], ["F", "2a", 0.3539, 0.0195, 0.9629], ["F", "2a", 0.4584, 0.7428, 0.2702], ["F", "2a", 0.459, 0.2719, 0.257]], "relaxed_in": "r²SCAN", "starting_structure": "a calculated one from the Materials Project"}, "values": {"powder_d_pm_per_V": 0.08, "largest_d_with_pump_and_harmonic_polarised_alike_pm_per_V": 0.16, "light_polarised_for_that_d": "along b", "d_pm_per_V": {"d22": -0.16, "d16": 0.06, "d14": 0.05, "d23": 0.03}, "refractive_indices_for_light_polarised": {"at θ = 82° from z and φ = 0° from x": 1.476, "along b": 1.477, "at θ = 8° from z and φ = 180° from x": 1.485}, "miller_ratio_pm_per_V": 0.049}, "ground_state": {"method": "r²SCAN", "program": "dft", "energy_above_hull_meV_per_atom": 27, "magnetic_order": "none"}, "run_times": {"this_property": ["r²SCAN DFPT Raman tensors and χ⁽²⁾ with their ground state (18 atoms, 18 k-points, further k-points of its own for the field's response): 90 s on 16 vCPUs (Intel Xeon)."]}}